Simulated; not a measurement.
{"property": "XPS core-level shifts at a defect", "host": "zinc-blende GaAs", "formula": "GaAs", "space_group": "F-43m", "defect": "N on a site of As next to Si on a site of Ga", "symbol": "N_As–Si_Ga(-1)", "charge": -1, "series": ["Core-level shifts of Si in zinc-blende GaAs", "Core-level shifts of N in zinc-blende GaAs", "Core-level shifts of the host's atoms around a guest on a site of As next to Si on a site of Ga in zinc-blende GaAs"], "method": "Every value is calculated by DFT, and not measured, in the plane-wave PAW program VASP 6.6.1. The cell has 216 sites, on a lattice from r²SCAN in our DFT code, with one mean-value k-point, a cutoff of 410 eV, a finer grid for the density than usual and the PAW files As_GW, Ga_GW, N and Si_GW. The Ga that gets a hole has Ga_d_GW instead, whose d shell is in the valence, both with the hole and without, but not in the relaxation or the table of atoms. The start is the lowest state of this charge in an earlier search of many sites, shapes and spins, in r²SCAN and HSE06. Its relaxation is in the meta-GGA r²SCAN, as a closed shell. That state's bonds, charges and core levels are used to choose at most three atoms, within 5.5 Å of the defect. On that structure, r²SCAN, the screened hybrid HSE06 and the GGA PBEsol give each one's binding energy as the difference of two total energies (ΔSCF), without and with a whole core hole. Its electron leaves the cell, the valence electrons relax, and the atoms and the other core electrons are held. The hole has no spin, and there is no spin–orbit coupling. Such an energy holds a constant of the PAW file, so only its shift is given, from a reference in the same supercell. Our own code aligns each cell with the perfect one by its far atoms' core levels, and takes out the potential of a charged defect's images, as Kumagai and Oba's point charges (Phys. Rev. B 89, 195205) in the crystal's calculated static permittivity. Bader charges are from critic2, with the smooth valence density summed in the whole density's basins, so they can differ from all-electron ones. The warm-ups start from neutral atoms' density, which in a charged cell draws a harmless warning from VASP's mixer (BRMIX).", "definitions": "A positive shift is to a higher binding energy. It's that between two peaks of one sample, with one Fermi level, in the limit of few defects. A defect that moves the Fermi level also moves all the peaks together, which isn't counted. A charged defect's own potential is counted, with no screening by free carriers or by a nearby defect of the other sign. The initial-state part is from the Kohn–Sham core level in the ground state, and the screening part is the rest, which is negative where the electrons screen the hole better than at the reference. The final state is the one that an SCF with a closed shell reached, and there are no satellites, widths or intensities. Few atoms lie beside a dilute defect, so a shift doesn't show that its peak could be seen. A small v is a vacancy.", "lab_check": "This method missed its lab check, whose mark was a mean miss of 25%. On 36 shifts of a host's atom with one or two known bonds changed, r²SCAN's mean miss was 0.63 eV, or 56% of the measured shifts' mean size (59% in HSE06 and 52% in PBEsol). Of the 34 that were measured at 0.3 eV or more, it gave 33 the right sign and 1 almost no shift, but it gave the smaller shift of Si–H in silicon the wrong sign. All are lines of O, C, Si, Ge or As, so no metal's line was checked, and none was measured at a lone defect in a bulk crystal. They are of the same bond at a surface, at an interface or in a film, where its strain, screening and charge differ. Our shift was too large in 13 of the 14 where our defect was charged (mostly O–H), and too small in 15 of the 22 where it was neutral. On 6 shifts between two forms of a guest, mostly in heavily doped or implanted samples, r²SCAN's mean miss was 2.55 eV (89%), with every sign right. Most of that miss is from two shifts in SiO₂ between forms of opposite charge, which it made about 2.5 times too large.", "known_error": "In our tests in r²SCAN, a cell about twice as large moved 35 shifts at 16 charged defects by a mean 0.02 eV (1.5% of their mean size) and at most 0.08, and 12 shifts at 6 neutral ones by a mean 0.04 eV (6%) and at most 0.15, at a deep defect in silicon. A cutoff of 600 eV with harder PAW files for the light elements moved 20 shifts by a mean 0.01 eV (0.7%). Like atoms' core levels in the perfect cells differ by up to 0.04 eV, and mostly by under 0.01, so a shift of under 0.1 eV means little. Searching 61 defects again, with three times the random moves, found a lower state at 7 of their 183 stable charges (4%).", "notes": ["With one k-point, atoms that should be alike beside a deep defect in silicon can differ in their places and shifts, and the most shifted of them is the one given. This host's narrow gap probably gives it the same error.", "In our tests on a few gas molecules, the frozen core of this PAW file for Si made Si 2p shifts about 10% larger than all-electron ΔSCF's in PySCF with bonds to F or Cl, and about 20% with bonds to O."], "lines": [{"line": "Si 2p", "atom": "Si1", "which": "the defect's own Si", "neighbours_in_r²SCAN": "1 N at 1.72 Å, 1 Ga at 2.48 Å and 2 As at 2.57 Å", "Bader_charge_in_r²SCAN_e": 1.27, "against": "the line of Si_Ga(+1) in the same crystal", "note": "With the hole in the reference the far atoms feel only part of the charge that they do of a hole in the perfect crystal (73% in PBEsol). So some charge may have fallen towards that hole, or another final state may lie close by, and this shift is less sure.", "shift_eV": {"r²SCAN": -0.95, "HSE06": -0.91, "PBEsol": -0.87}, "agreement_between_methods": "The three methods agree on the sign. They span 0.08 eV, or 9% of their mean size.", "parts_in_r²SCAN_eV": {"initial_state": -1.03, "screening": 0.08}, "alignment_and_images_included_in_r²SCAN_eV": -0.37, "reference_sites_in_r²SCAN": [{"neighbours": "4 As at 2.39 Å"}]}, {"line": "N 1s", "atom": "N2", "which": "the defect's own N", "neighbours_in_r²SCAN": "1 Si at 1.72 Å and 2 Ga at 1.96 to 1.97 Å", "Bader_charge_in_r²SCAN_e": -1.73, "against": "the line of N_As(0) in the same crystal", "shift_eV": {"r²SCAN": -1.14, "HSE06": -1.22, "PBEsol": -1.07}, "agreement_between_methods": "The three methods agree on the sign. They span 0.15 eV, or 13% of their mean size.", "parts_in_r²SCAN_eV": {"initial_state": -1.48, "screening": 0.34}, "alignment_and_images_included_in_r²SCAN_eV": -0.16, "reference_sites_in_r²SCAN": [{"neighbours": "4 Ga at 2.07 Å", "Bader_charge_e": -1.34}]}, {"line": "Ga 2p", "atom": "Ga3", "which": "the Ga whose bonds the defect changes most, or one of several such, which is on or near a site of its own, 2.0 Å from the nearest part of the defect", "neighbours_in_r²SCAN": "1 N at 1.96 Å and 3 As at 2.44 to 2.54 Å", "Bader_charge_in_r²SCAN_e": 0.92, "against": "the line of Ga in the perfect crystal", "shift_eV": {"r²SCAN": -0.1, "HSE06": -0.1, "PBEsol": -0.11}, "agreement_between_methods": "The three methods don't settle the sign, as at least one is within 0.1 eV of zero. They span 0.01 eV, or 10% of their mean size.", "parts_in_r²SCAN_eV": {"initial_state": -0.24, "screening": 0.14}, "alignment_and_images_included_in_r²SCAN_eV": -0.2, "reference_sites_in_r²SCAN": [{"neighbours": "4 As at 2.45 Å", "Bader_charge_e": 0.67}]}], "structure_in_r²SCAN": {"shape": "One Si lies between the sites, with 1 N at 1.72 Å, 3 Ga at 2.48 to 3.19 Å and 2 As at 2.57 Å. One N lies 0.63 Å from a 4-fold site of As, with 1 Si at 1.72 Å and 2 Ga at 1.96 to 1.97 Å. A 4-fold site of Ga is empty, 1.36 Å from the Si and 2.40 Å from the N. Those two atoms are 1.72 Å apart.", "largest_force_eV_per_Å": 0.02, "triplet_above_the_closed_shell_at_this_structure_and_k_point_eV": 1.48, "references": {"N_As(0)": "One N lies on a 4-fold site of As, with 4 Ga at 2.07 Å.", "Si_Ga(+1)": "One Si lies on a 4-fold site of Ga, with 4 As at 2.39 Å."}, "primitive_cell_Å": ["2.8340 -2.8341 0.0000", "-2.8340 0.0000 -2.8340", "2.8340 2.8341 0.0000"], "supercell_matrix": [[3, 6, 3], [3, 0, 3], [3, 0, -3]], "nearest_image_Å": 17}, "run_times": ["r²SCAN relaxation in VASP, with core levels and a triplet's single point, 3 runs (216 atoms): 1,169 to 2,160 s each on 16 vCPUs (AMD EPYC).", "r²SCAN relaxation of the perfect cell in VASP, with core levels (216 atoms): 655 s on 16 vCPUs (AMD EPYC).", "r²SCAN single point in VASP, and its Bader charges in critic2, 4 runs (216 atoms): 976 to 1,237 s each on 16 vCPUs (AMD EPYC, Intel Xeon).", "r²SCAN single points without a core hole and with each, in VASP, from a semilocal warm-up, 6 runs (216 atoms): 717 to 1,767 s each on 16 vCPUs (AMD EPYC, Intel Xeon).", "HSE06 single point without a core hole, in VASP, from a semilocal warm-up, 6 runs (216 atoms): 1,531 to 3,233 s each on 16 vCPUs (AMD EPYC).", "HSE06 single point with a core hole, in VASP, from a semilocal warm-up, 7 runs (216 atoms): 1,613 to 3,195 s each on 16 vCPUs (AMD EPYC, Intel Xeon).", "PBEsol single points without a core hole and with each, in VASP, from a semilocal warm-up, 6 runs (216 atoms): 416 to 941 s each on 16 vCPUs (AMD EPYC, Intel Xeon).", "PBEsol single point without a core hole, in VASP, from a semilocal warm-up (216 atoms): 140 s on 16 vCPUs (Intel Xeon)."]}